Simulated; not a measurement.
{"formula": "PuRu3B2", "space_group": "P6/mmm", "property": "optical response and colour of a metal", "method": {"name": "r²SCAN", "program": "dft", "known_error": "In our tests on 21 metals, its reflectance near 633 nm missed the measured one by 4 percentage points in the median, but by 19 to 28 in copper, TiN and AuAl₂, and in an earlier test by 38 in VN."}, "notes": ["The spectrum is that of independent particles, without local fields or spin–orbit coupling. The free electrons' damping isn't calculated, but taken as 0.1 eV. The transitions between bands are smeared by 0.1 eV, and their lifetimes, which would smooth peaks and dips, are left out.", "A reflectance is a flat surface's at normal incidence, and the colour is that of its mirror reflection in daylight. They and ε are means over polarisations. The film is free-standing and has that mean ε, and the sunlight is AM1.5G. The sphere is far smaller than the wavelength, and a value for a range is a mean over photon energy. The dip is the lowest clear local minimum from 390 to 750 nm, and its place is only rough.", "These are the figures of the magnetic order that is given, and can change much with that order. The plasma energy and colour can be far off if the moments are false. Correlation, which makes the electrons of a narrow f band heavier, is left out, so the real plasma energies are probably lower. r²SCAN misplaces the f levels of Pu, so the transitions from or to them are unreliable.", "The lowest plasmon is taken as the first energy at which ε₁ rises through zero with an ε₂ under 2, or under 5 if that zero is sharp. The strongest peak of energy loss can lie far higher. Over 8 eV ε₁ often grazes zero, so the plasmon can be many eV wide, and another zero could have counted. Its energy hasn't been tested against measurement.", "The remaining notes are on the crystal's structure and ground state.", "A partly filled 5f shell has several states in r²SCAN, and a calculation can end in one that is up to 0.1 eV per atom above the lowest, with another gap and another ranking of the magnetic orders. In our tests, r²SCAN's volumes for metals with moments on plutonium ran from 6% too small to 10% too large.", "The ground state's moments on plutonium are the spins alone, without the orbital moments that spin–orbit coupling brings. The real moments on plutonium, and their order, may be quite different, and in many such metals they vanish.", "DFT can miss strong correlation in the 5f bands of plutonium, so the real states at the Fermi level may be quite different.", "r²SCAN can give a metal moments that are too large, or that the real one lacks, and can choose the wrong order."], "structure": {"cell": {"a": 5.538, "c": 2.95}, "sites": [["Pu", "1a", 0, 0, 0], ["Ru", "3g", 0.5, 0, 0.5], ["B", "2c", "1/3", "2/3", 0]], "relaxed_in": "r²SCAN", "starting_structure": "a calculated one from the Materials Project"}, "values": {"unscreened_plasma_energy_of_free_electrons_eV": 4.18, "least_unscreened_plasma_energy_over_polarisations_eV": 3.43, "polarisation_of_plasmon_and_onset": "along c", "lowest_plasmon_eV": 15.84, "interband_onset_eV": null, "reflectance_percent": {"450 nm": 45, "550 nm": 52, "633 nm": 56, "650 nm": 57}, "permittivity_at_633_nm": {"ε1": -2.2, "ε2": 20}, "dip_in_reflectance": {"wavelength_nm": 420, "reflectance_percent": 44}, "interband_ε2": {"0.5 eV": 75, "0.75 eV": 35, "1 eV": 40, "1.25 eV": 39, "1.5 eV": 28, "2 eV": 19, "3 eV": 14, "5 eV": 9.4}, "plasmonic_quality_−ε1/ε2_at_633_nm": 0.11, "colour_CIELAB": {"L*": 77, "a*": 1, "b*": 8, "C*": 8}, "sunlight_absorbed_by_an_opaque_piece_percent": 41, "daylight_through_a_10_nm_film_percent": 25, "width_of_hyperbolic_range_eV": 0.0, "absorption_of_a_small_sphere_in_water_um2_per_um3": {"400 to 700 nm": 14, "700 to 1350 nm": 4.6}, "mean_interband_ε2_from_800_to_2500_nm": 39}, "ground_state": {"method": "r²SCAN", "program": "dft", "energy_above_hull_meV_per_atom": 0, "magnetic_order": "ferromagnetic"}, "notes_on_the_results": {"notes": ["The free electrons' plasma energy is 4.18 eV (3.4 across c and 5.4 along c). The plasmon is given for light polarised along c, where the crystal conducts best. That polarisation's ε₁ first rises through zero at 1.43 eV, but with an ε₂ of 20 that is too damped to count as a plasmon. The lowest zero that is sharp, or has little loss, is the plasmon at 15.84 eV.", "Up to 8 eV, the mean ε₂ of the transitions between bands has a local peak of 18 at 3.6 eV. For light polarised along c, the ε₂ of the transitions between bands is already over 1 at 0.3 eV, the lowest energy that is looked at, so no onset is given. A clear window, in which it stays under 1 just above the plasmon, is looked for only where the plasmon lies under 5 eV.", "At 633 nm, by axis, ε is −4.6 + 20i across c and 2.6 + 20i along c. Depending on the polarisation, it reflects 58% across c and 51% along c, a contrast of 7 points.", "The absorption of a small sphere of it in water has no strong, clear peak between 0.5 and 5 eV, but rises to 56 μm² per μm³ by 5 eV. The sphere's plasmon needs ε₁ near −3.5 and a small ε₂.", "From 1.82 eV to 2.33 eV, ε₁ is negative for one polarisation and positive for another, and that is the widest of several such stretches. But to count as hyperbolic it has to be larger in size than ε₂ in both, and no such range is 0.05 eV wide. Within that stretch it comes nearest at 2.07 eV, where ε is −3.5 + 17i across c and 4.1 + 21i along c."]}, "run_times": {"this_property": ["r²SCAN single point with independent-particle optics (6 atoms, 1,377 k-points, 53 empty bands, spin-polarised): 19 min on 4 vCPUs (AMD EPYC)."]}}